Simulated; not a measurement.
{"formula": "BaCO3", "space_group": "Pnma", "property": "lattice thermal conductivity", "of": {"temperature_K": 300}, "method": {"name": "the phonons' Boltzmann equation with three-phonon, four-phonon and isotope scattering, and wave-like tunnelling between branches, on forces from r²SCAN", "program": "The DFT code, and phono3py 4.13, with our own scripts for the force constants, the four-phonon rates and the isotopes' scattering", "known_error": "In our test of r²SCAN near 300 K on 44 crystals that are bonded in three dimensions, it lay typically 13% above single crystals' measured values and 50% above polycrystals', and one in ten was off by a factor of 2. Our first tests had four-phonon rates from the quartic constants alone. With this record's method, on r²SCAN's or r²SCAN+rVV10's forces from the DFT code, 68 crystals' conductivities near 300 K lay a median of 12% above their measured values, and missed them by a factor of 1.3 on average. Most of those have no molecular ion."}, "notes": ["The conductivity is a mean over directions, for the perfect lattice as it is at 0 K, whether or not that survives to this temperature.", "The force constants were fitted to the forces in 70 randomly displaced supercells, with Born charges found by perturbation theory with r²SCAN.", "The strongest bonds set the cubic forces' share, which says little of a loosely held atom.", "The carriers' medians are weighted by the heat that each mode carries, and that of the free path needn't be the product of the other two. These medians follow whichever modes still carry the heat, so more scattering can raise them.", "Branches are counted from the lowest at each wavevector.", "The phonons' mesh has 315 wavevectors, and a listed mode's share of the heat is that of all its equivalent wavevectors together. The modes nearest Γ also stand for the longer waves that the mesh misses, so their shares, and those of the lowest frequencies, depend on the mesh.", "Tunnelling between branches is in the conductivity, and is left out of the shares of the heat and of the medians.", "The grains' walls are taken to scatter every phonon. The values by axis within one grain have the bulk crystal's tunnelling.", "An element's sites are numbered in the order in which the structure lists them.", "Wavevectors q are in the reciprocal axes of the conventional cell.", "The remaining notes are on the crystal's structure and ground state.", "The gap in r²SCAN is typically 20 to 30% too narrow, by our tests."], "structure": {"cell": {"a": 6.396, "b": 5.332, "c": 8.948}, "sites": [["Ba", "4c", 0.2458, 0.25, 0.0838], ["C", "4c", 0.0823, 0.25, 0.7441], ["O", "4c", 0.0892, 0.25, 0.6001], ["O", "8d", 0.0825, 0.0406, 0.8163]], "relaxed_in": "r²SCAN", "starting_structure": "a measured one from the Crystallography Open Database"}, "values": {"conductivity_W_per_m_K": 2.9, "conductivity_by_axis_W_per_m_K": {"a": 2.7, "b": 3.0, "c": 2.9}, "isotopically_pure_conductivity_W_per_m_K": 2.9, "conductivity_in_100_nm_grains_W_per_m_K": 2.3, "conductivity_by_axis_within_one_100_nm_grain_W_per_m_K": {"a": 2.1, "b": 2.4, "c": 2.3}, "frequency_below_which_heat_is_carried_in_100_nm_grains_cm-1": {"50%": 64, "90%": 140}, "percent_of_heat_by_the_lowest_three_branches_in_100_nm_grains": 51, "lattice_thermal_diffusivity_mm2_per_s": 1.6, "isochoric_heat_capacity_MJ_per_m3_K": 1.8, "heat_carriers": {"median_free_path_nm": 13, "median_speed_km_per_s": 2.1, "median_lifetime_ps": 6.2, "percent_of_heat_capacity_that_carries_half_the_heat": 2.2}, "frequency_below_which_heat_is_carried_cm-1": {"50%": 55, "90%": 127}, "percent_of_heat_by_frequency_cm-1": {"0 to 20": 9, "20 to 40": 25, "40 to 60": 22, "60 to 80": 16, "80 to 100": 9, "100 to 120": 7, "120 to 140": 4, "140 to 160": 1, "160 to 180": 2, "over 180": 5}, "percent_of_heat_by_branch": {"1": 19, "2": 18, "3": 23, "4": 5, "5": 5, "6": 3, "7 to 60": 27}, "modes_that_carry_the_most_heat": [{"branch": 3, "at": "q = (1/7, 0, 0)", "equivalent_wavevectors": 2, "frequency_cm-1": 26, "speed_km_per_s": 3.5, "lifetime_ps": 66, "percent_of_heat": 4.9}, {"branch": 3, "at": "q = (0, 0, 1/5)", "equivalent_wavevectors": 2, "frequency_cm-1": 35, "speed_km_per_s": 4.6, "lifetime_ps": 23, "percent_of_heat": 2.9}, {"branch": 3, "at": "q = (1/7, 1/9, 1/5)", "equivalent_wavevectors": 8, "frequency_cm-1": 57, "speed_km_per_s": 4.2, "lifetime_ps": 7.6, "percent_of_heat": 2.4}, {"branch": 3, "at": "q = (0, 1/9, 0)", "equivalent_wavevectors": 2, "frequency_cm-1": 36, "speed_km_per_s": 5.1, "lifetime_ps": 14, "percent_of_heat": 2.0}, {"branch": 3, "at": "q = (0, 1/9, 1/5)", "equivalent_wavevectors": 4, "frequency_cm-1": 50, "speed_km_per_s": 4.7, "lifetime_ps": 8.7, "percent_of_heat": 1.9}, {"branch": 1, "at": "q = (1/7, 1/9, 0)", "equivalent_wavevectors": 4, "frequency_cm-1": 22, "speed_km_per_s": 2.1, "lifetime_ps": 44, "percent_of_heat": 1.9}, {"branch": 1, "at": "q = (1/7, 0, 1/5)", "equivalent_wavevectors": 4, "frequency_cm-1": 19, "speed_km_per_s": 1.9, "lifetime_ps": 49, "percent_of_heat": 1.7}, {"branch": 2, "at": "q = (0, 1/9, 0)", "equivalent_wavevectors": 2, "frequency_cm-1": 17, "speed_km_per_s": 2.5, "lifetime_ps": 48, "percent_of_heat": 1.7}], "heat_capacity_weighted_anharmonic_linewidth_percent_of_frequency": 2.1, "cubic_forces_at_classical_thermal_displacements_percent_of_harmonic": 14, "four_phonon_percent_of_heat_carrying_phonons_scattering": 9, "tunnelling_percent_of_conductivity": 5}, "measured": ["The measured thermal conductivity of the lattice is 2.3 W/(m K), at 308 K, by the disk method, on a polycrystal (Diment and Pratt, U.S. Geological Survey Open-File Report 88-690, 1988).", "Defects scatter too, so a real sample's value tends to lie below a perfect crystal's."], "ground_state": {"method": "r²SCAN", "program": "dft", "energy_above_hull_meV_per_atom": 0, "magnetic_order": "none"}, "notes_on_the_results": {"notes": ["The isotopes' scattering is by Tamura's formula, with each atom's density of modes from our own sum over 16,666 wavevectors, in place of phono3py's widths.", "The four-phonon rates are our own sum of the golden rule. Beside the quartic constants, their amplitude has the cubic ones in second order, which cancel much of the quartic term where stiff bonds swing.", "Resonances, which the three-phonon rates already count, are subtracted from the four-phonon ones, and a rate that then falls below zero is set to zero.", "The conductivity would be 10% higher without four-phonon scattering, and unchanged in the relaxation-time approximation.", "Our own correction for the longest sound waves, which phono3py's mesh samples poorly, gives 13% of the conductivity.", "Tunnelling isn't calculated again for the mean values without four-phonon scattering, with one isotope of each element and in grains, but is held at 0.16 W/(m K).", "By the fitted force constants, the lowest optical mode at Γ is 73 cm⁻¹, with 72% of its kinetic energy on Ba and 22% on O (12% on O2 and 11% on O1); and the lowest mode of the waves that double the cell, at q = (0, 0, 1/2), is 43 cm⁻¹, moving the atoms mostly along a, with 74% of its kinetic energy on Ba and 22% on O (13% on O2).", "A separate calculation of its harmonic spectrum, by frozen waves, found no imaginary mode at its own wavevectors."]}, "run_times": {"this_property": ["Drawing of randomly displaced supercells: 2 s on 4 vCPUs (AMD EPYC).", "r²SCAN single point, 60 runs: from 8 s (100 atoms, 2 k-points) to 23 s (100 atoms, 6 k-points) on 16 vCPUs (AMD EPYC), summing to 12 min.", "r²SCAN single point, 14 runs: from 16 s to 21 s (both of those: 60 atoms, 4 k-points) on 4 vCPUs (AMD EPYC), summing to 4.2 min.", "r²SCAN DFPT permittivity and Born charges with their ground state (20 atoms, 36 k-points, further k-points of its own for the field's response): 12 s on 16 vCPUs (AMD EPYC).", "phono3py and our own script, phonon Boltzmann transport with three-phonon scattering and randomly sampled four-phonon processes, after a fit of force constants to given forces (20 atoms, 315 three-phonon q-points): 17 min on 16 vCPUs (AMD EPYC).", "Together these used 8.1 vCPU-hours."]}}